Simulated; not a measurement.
{"formula": "TlAcTe2", "space_group": "R-3m", "property": "refractive index and optical absorption", "method": {"name": "r²SCAN+rVV10 by independent particles, moved to HSE06's gap, without excitons, local fields, phonons or spin–orbit coupling", "program": "dft", "known_error": "In our tests on 54 crystals with direct gaps over 1.2 eV, it missed the refractive index measured below the gap by 3% on average, while Abbe numbers were about a quarter too high, and absorption near the edge was often only half the measured."}, "notes": ["If p, d or f levels of Tl and Te form a band edge, spin–orbit coupling mixes them, which can brighten a weak or forbidden transition, though not one that parity forbids.", "The onsets share the error of HSE06's gap. In our tests on 150 semiconductors to which it gave 1 to 4 eV, HSE06 missed the measured gap by 0.3 eV on average, and was up to about 1 eV too narrow in ionic ones.", "Coordinates of k are in the reciprocal axes of the conventional cell.", "The remaining notes are on the crystal's structure and ground state.", "The gap in r²SCAN+rVV10 is typically 20 to 30% too narrow, by our tests."], "caution": "Some of these results are doubtful; see the notes after them.", "values": {"refractive_index_at_long_wavelengths": 2.81, "electronic_permittivity": 7.92, "refractive_index_at_589_nm": 3.19, "refractive_index_at_589_nm_by_polarisation": {"across c": 3.21, "along c": 3.16}, "birefringence_at_long_wavelengths": 0.021, "birefringence_at_589_nm": 0.055, "abbe_number": null, "onset_of_direct_absorption_at_1_per_μm_eV": 2.55, "onset_above_band_gap_eV": 0.84, "onset_of_direct_absorption_at_10_per_μm_eV": 3.03, "direct_absorption_at_589_nm_per_μm": 0, "efficiency_of_an_ideal_solar_cell_0.5_μm_thick_by_direct_absorption_percent": 7.8}, "structure": {"cell": {"a": 4.782, "c": 24.068}, "sites": [["Tl", "3a", 0, 0, 0], ["Ac", "3b", 0, 0, 0.5], ["Te", "6c", 0, 0, 0.2443]], "relaxed_in": "r²SCAN+rVV10", "starting_structure": "a calculated one from the Alexandria database"}, "ground_state": {"method": "r²SCAN+rVV10", "program": "dft", "energy_above_hull_meV_per_atom": 23, "magnetic_order": "none"}, "notes_on_the_results": {"notes": ["Every transition is moved up by 0.15 eV, which makes the least direct gap 2.25 eV, as in HSE06. The band gap in HSE06 is 1.71 eV, and without phonons nothing is absorbed between the two.", "The transition across r²SCAN+rVV10's least direct gap, at the zone-boundary point k = (0, 0, 1.5), is weak: its Kane energy 2|p|²/m is 0.63 eV, as a mean over polarisations (0.00 across c and 1.9 along c). The first transition at that point whose mean Kane energy is 1 eV or more lies 0.88 eV higher.", "The polarisations' onsets lie close together: their spread, from where one reaches 1 per μm to where all do, is 0.07 eV.", "Up to 9 eV, the mean ε₂, smoothed by 0.1 eV, has peaks of 18 at 3.9 eV, 3.4 at 6.9 eV and 2.8 at 8.1 eV.", "The mean index rises by 0.4430 from 656 to 486 nm, for an Abbe number of 5.0, which doesn't count, since the crystal absorbs at or near those wavelengths.", "Sunlight (AM1.5G) offers 22.2 mA/cm² above the band gap of 1.71 eV, of which a film 500 nm thick on a mirror, with no reflection at its front, absorbs 6.2 by direct transitions. With only the radiative loss of a perfect absorber with that gap, a film's efficiency would be 7.8%. With so indirect a gap a real film also absorbs with a phonon's help, as silicon does, and could be far more efficient.", "Spin–orbit coupling, which is left out, narrows the least direct gap by 0.28 eV, and may move the onsets by as much. The absorption at 589 nm could then be much stronger."]}, "run_times": {"this_property": ["HSE06 single point with band energies (4 atoms, 108 k-points, bands at 2 k-points): 26 s on 16 vCPUs (Intel Xeon).", "r²SCAN+rVV10 single point with independent-particle optics, 2 runs (4 atoms, 108 k-points): 27 s (1 k-point for the optics, 22 empty bands) and 6.6 min (40 empty bands, k·p interpolation between the k-points) on 4 vCPUs (Intel Xeon).", "Together these used 35 vCPU-minutes."]}}